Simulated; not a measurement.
{"formula": "Zr5Si3", "space_group": "P6_3/mcm", "property": "relaxed structure and ground state", "method": {"name": "PBEsol", "program": "dft", "in_general": "The crystal is relaxed with density functional theory in a plane-wave PAW code, using PBEsol, a GGA functional, with spin. DFT starts from a learned potential's guess (PET-MAD or PET-OMat) where that lies near the starting structure, and from the starting structure too where the guess goes far. A few collinear magnetic orders are tried wherever a moment survives, and the relaxation keeps the starting symmetry unless such an order lowers it. All this is at 0 K, for perfectly ordered crystals, without zero-point energy, spin–orbit coupling, a Hubbard U or long-range dispersion forces."}, "structure": {"cell": {"a": 7.933, "c": 5.51}, "sites": [["Zr", "4d", "1/3", "2/3", 0], ["Zr", "6g", 0.2531, 0, 0.25], ["Si", "6g", 0.6103, 0, 0.25]], "relaxed_in": "PBEsol", "starting_structure": "a measured one from the Crystallography Open Database", "before_relaxation": {"space_group": "P6_3/mcm", "cell": {"a": 7.886, "c": 5.558}, "sites": [["Zr", "4d", "1/3", "2/3", 0], ["Zr", "6g", 0.25, 0, 0.25], ["Si", "6g", 0.61, 0, 0.25]]}}, "values": {"volume_Å3_per_atom": 18.77, "density_g_per_cm3": 5.98, "formation_energy_eV_per_atom": -0.891, "band_gap_eV": 0.0, "magnetic_order": "none"}, "measured": ["Measured at an unlisted temperature: a = 7.886 Å and c = 5.558 Å (Monatshefte für Chemie 84, 677, 1953; COD 1540890). The relaxed volume is 0.3% larger. In the measured cell, the relaxed fractional coordinates put every atom within 0.03 Å of its measured place."], "notes_on_the_results": {"notes": ["Relaxed Zr₅Si₃: space group P6_3/mcm, 16 atoms in the primitive cell, 18.77 Å³ per atom, 5.98 g/cm³", "Neighbours: Zr1 has 8 Zr (2 at 2.75 and 6 at 3.31 Å) and 6 Si at 2.81 Å. Zr2 has 5 Si (2 at 2.72, 1 at 2.83 and 2 at 2.96 Å) and 10 Zr (4 at 3.31, 4 at 3.41 and 2 at 3.48 Å). Si has 9 Zr at 2.72 to 2.96 Å. The shortest Si–Si distance is 3.26 Å.", "Formation energy: −0.891 eV per atom, from hcp Zr (space group P6_3/mmc) and Si (space group Fd-3m).", "Magnetism: no moments. No lower state came from starting with parallel or opposed spins.", "Band gap (PBEsol): none, so it is a metal. The density of states at the Fermi level, averaged over about 0.1 eV, is 0.39 per eV per atom."]}, "run_times": {"this_calculation": ["PBEsol single point, 11 runs (16 atoms): from 4 s (175 k-points, light settings) to 45 s (175 k-points, spin-polarised, light settings) on 4 vCPUs, summing to 3.4 min.", "PBEsol single point, 2 runs (32 atoms, spin-polarised, light settings): 24 s (126 k-points) and 53 s (100 k-points) on 16 vCPUs.", "PBEsol relaxation (16 atoms, 175 k-points, 5 steps): 17 s on 16 vCPUs (Intel Xeon).", "PBEsol single point with band energies (16 atoms, 175 k-points, bands at 96 k-points): 8 s on 16 vCPUs (AMD EPYC).", "Together these used 41 vCPU-minutes."]}}